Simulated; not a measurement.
{"formula": "La2MnGaO6", "space_group": "P2_1/c", "property": "electric field gradients and quadrupole couplings", "method": {"name": "r²SCAN+U (U = 1.7 eV on Mn)", "program": "dft", "known_error": "In our tests on 74 crystals, none a known magnet or with a U, 83 quadrupole couplings lay typically 10% from the measured ones, but small ones can be far off, and in four salts with nearly degenerate d orbitals Fe's Mössbauer splittings were mostly 1.6 to 3 times too large."}, "notes": ["The gradients are for atoms at rest. Vzz is the tensor's principal value of largest size. A coupling is the size of eQVzz/h, for the isotope's tabulated quadrupole moment Q (Stone, IAEA, INDC(NDS)-0833, 2021). A site's number counts its element's sites in the structure's order.", "The gradients are those of the magnetic state, whose order, uneven filling of the orbitals or slight distortion can give a site a gradient or an asymmetry that the structure's symmetry forbids. Where it makes a site's atoms differ, the largest is given. An NQR line leaves out the hyperfine field of that order, which would split it.", "The remaining notes are on the crystal's structure and ground state.", "In our tests on oxides, the gap in r²SCAN with a U missed measured ones by 0.5 eV on average, and was about as often too wide as too narrow.", "r²SCAN+U can choose the wrong magnetic order, or give one to a crystal that really has none."], "caution": "The crystal's structure or ground state is in some doubt; see the notes after the results.", "structure": {"cell": {"a": 5.471, "b": 5.462, "c": 9.683, "beta": 123.35}, "sites": [["La", "4e", 0.2407, 0.0257, 0.7483], ["Mn", "2a", 0, 0, 0], ["Ga", "2d", 0.5, 0, 0.5], ["O", "4e", 0.1763, 0.2247, 0.4603], ["O", "4e", 0.2319, 0.717, 0.4582], ["O", "4e", 0.3406, 0.0111, 0.2659]], "relaxed_in": "r²SCAN+U (U = 1.7 eV on Mn)", "starting_structure": "a calculated one from the Materials Project"}, "values": {"sites": {"La": {"Vzz_1e21_V_per_m2": -10.8, "asymmetry": 0.22, "isotope": "139La", "quadrupole_coupling_size_MHz": 53.9, "highest_NQR_line_MHz": 11.5}, "Mn": {"Vzz_1e21_V_per_m2": -3.19, "asymmetry": 0.21, "isotope": "55Mn", "quadrupole_coupling_size_MHz": 25.5, "highest_NQR_line_MHz": 7.57}, "Ga": {"Vzz_1e21_V_per_m2": -5.93, "asymmetry": 0.13, "Vzz_axis": "towards a neighbouring O", "isotope": "69Ga", "quadrupole_coupling_size_MHz": 24.5, "highest_NQR_line_MHz": 12.3}, "O1": {"Vzz_1e21_V_per_m2": 5.88, "asymmetry": 0.19, "isotope": "17O", "quadrupole_coupling_size_MHz": 3.64, "highest_NQR_line_MHz": 1.08}, "O2": {"Vzz_1e21_V_per_m2": 5.94, "asymmetry": 0.31, "isotope": "17O", "quadrupole_coupling_size_MHz": 3.68, "highest_NQR_line_MHz": 1.08}, "O3": {"Vzz_1e21_V_per_m2": 4.66, "asymmetry": 0.32, "isotope": "17O", "quadrupole_coupling_size_MHz": 2.89, "highest_NQR_line_MHz": 0.849}}}, "ground_state": {"method": "r²SCAN+U", "program": "dft", "energy_above_hull_meV_per_atom": 15, "magnetic_order": "ferromagnetic"}, "notes_on_the_results": {"notes": ["Among the atoms of Ga, Vzz lies along 2 different directions.", "By Löwdin's projections, Ga's p orbital along the axis of Vzz holds 0.48 electrons, and the two across it 0.46 each on average. These counts move charge from anions to cations, so they compare only between sites with like neighbours, and to about 0.03 electron. In our tests an imbalance of under 0.2 electron followed the gradient poorly.", "The remaining notes are on the crystal's structure and ground state.", "The gap depends on the magnetic order: on the k-points of the final runs in r²SCAN+U, an order with opposed spins at +1.0 meV per Mn has a gap about 0.4 eV wider than the given order's.", "The electrons with a U may settle in several states, and this is the lowest that a search found in this cell."]}, "run_times": {"this_property": ["r²SCAN+U single point with electric field gradients (20 atoms, 160 k-points, spin-polarised): 27 s on 16 vCPUs (AMD EPYC).", "r²SCAN+U single point (20 atoms, 160 k-points, spin-polarised): 33 s on 16 vCPUs (AMD EPYC).", "Together these used 16 vCPU-minutes."]}}